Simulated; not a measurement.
{"formula": "La4AuGeN", "space_group": "Cmcm", "property": "electric field gradients and quadrupole couplings", "method": {"name": "r²SCAN", "program": "dft", "known_error": "These runs use's own PAW data, which differ from the ground state's."}, "notes": ["The gradients are for atoms at rest. Vzz is the tensor's principal value of largest size. A coupling is the size of eQVzz/h, for the isotope's tabulated quadrupole moment Q (Stone, IAEA, INDC(NDS)-0833, 2021). A site's number counts its element's sites in the structure's order.", "Spin–orbit coupling is left out, which can move the gradients at and beside Au. In our tests it moved some heavy elements' by next to nothing, and Bi's in Bi₂Se₃ by over half."], "caution": "Some of these results are doubtful; see the notes after them.", "values": {"sites": {"La1": {"Vzz_1e21_V_per_m2": 3.71, "asymmetry": 0.06, "isotope": "139La", "quadrupole_coupling_size_MHz": 18.5, "highest_NQR_line_MHz": 3.96}, "La2": {"Vzz_1e21_V_per_m2": -16.1, "asymmetry": 0.33, "isotope": "139La", "quadrupole_coupling_size_MHz": 80.4, "highest_NQR_line_MHz": 17.0}, "La3": {"Vzz_1e21_V_per_m2": -24.8, "asymmetry": 0.4, "isotope": "139La", "quadrupole_coupling_size_MHz": 123, "highest_NQR_line_MHz": 26.0}, "Au": {"Vzz_1e21_V_per_m2": 58.4, "asymmetry": 0.04, "Vzz_axis": "along b (towards a neighbouring La)", "isotope": "197Au", "quadrupole_coupling_size_MHz": 772, "highest_NQR_line_MHz": 386}, "Ge": {"Vzz_1e21_V_per_m2": -3.57, "asymmetry": 0.4, "isotope": "73Ge", "quadrupole_coupling_size_MHz": 16.9, "highest_NQR_line_MHz": 2.79}, "N": {"Vzz_1e21_V_per_m2": 2.65, "asymmetry": 0.06, "isotope": "14N", "quadrupole_coupling_size_MHz": 1.31, "highest_NQR_line_MHz": 1.0}}}, "structure": {"cell": {"a": 7.134, "b": 15.264, "c": 7.113}, "sites": [["La", "4c", 0, 0.0702, 0.25], ["La", "4c", 0, 0.4239, 0.25], ["La", "8d", 0.25, 0.25, 0], ["Au", "4c", 0, 0.8838, 0.25], ["Ge", "4c", 0, 0.6238, 0.25], ["N", "4c", 0, 0.2587, 0.25]], "relaxed_in": "r²SCAN", "starting_structure": "a calculated one from the Alexandria database"}, "ground_state": {"method": "r²SCAN", "program": "dft", "energy_above_hull_meV_per_atom": 57, "magnetic_order": "none"}, "notes_on_the_results": {"notes": ["By Löwdin's projections in the DFT code, Au's d orbitals hold 9.55 electrons, and dxy + dx²−y² − (dxz + dyz)/2 − dz² is +0.06, with z along the axis of Vzz. These counts move charge from anions to cations, so they compare only between sites with like neighbours, and to about 0.03 electron. A positive imbalance makes Vzz more positive, but uneven p orbitals, which aren't counted, often outweigh it.", "The gradient at Au is less sure than the known error says. Those of linear gold(I) were 11 to 38% too small, and those of square-planar gold(III) up to 1.9 mm/s off, most of all where the measured one is near zero.", "At La1, La2, La3, Ge and N, a coarser mesh of k-points may change the gradient by up to a quarter, or by 0.04 × 10²¹ V/m² where it is small.", "The remaining notes are on the crystal's structure and ground state.", "The ground state's bands, in r²SCAN, touch or overlap only slightly, and that functional can close a real gap."]}, "run_times": {"this_property": ["r²SCAN single point with electric field gradients (14 atoms, 504 k-points): 3.0 min on 4 vCPUs (Intel Xeon).", "r²SCAN single point with electric field gradients on a coarser k-mesh as a check (14 atoms, 256 k-points): 76 s on 4 vCPUs (Intel Xeon).", "r²SCAN single point (14 atoms, 256 k-points): 33 s on 16 vCPUs (Intel Xeon).", "Together these used 26 vCPU-minutes."]}}